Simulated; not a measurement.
{"formula": "CrB4", "space_group": "Pnnm", "property": "Bader charges", "method": {"name": "r²SCAN, with Bader's analysis of the density", "program": "our DFT code", "known_error": "In our tests on over 100 crystals, our DFT code's and VASP's mean charges of an element differed by 0.01 e in the median, and by about 0.3 e at most, in perchlorates, where our DFT code's match a calculation with all the electrons."}, "notes": ["Sites are numbered by element in the order of the structure's list, and are given only where an element's atoms differ by 0.05 e or more.", "A Bader charge is not an oxidation state: in a salt it's usually smaller, and in an alloy it also counts how the atoms share the space.", "Our own script averages the atoms' charges, and gives any maximum of the density on a bond between two like atoms of a non-metal or metalloid to those atoms.", "Electrons between the atoms, as in an electride, count as an atom's unless the density has a maximum there."], "values": {"mean_charges_e": {"Cr": 0.97, "B": -0.24}, "charges_of_unlike_sites_e": {"B1": -0.13, "B2": -0.35}, "mean_basin_volumes_Å3": {"Cr": 7.7, "B": 7.2}}, "structure": {"cell": {"a": 4.705, "b": 5.445, "c": 2.846}, "sites": [["Cr", "2a", 0, 0, 0], ["B", "4g", 0.1633, 0.3683, 0], ["B", "4g", 0.2256, 0.6804, 0]], "relaxed_in": "r²SCAN", "starting_structure": "a calculated one from the Materials Project"}, "ground_state": {"method": "r²SCAN", "program": "our DFT code", "energy_above_hull_meV_per_atom": 0, "magnetic_order": "none"}, "run_times": {"this_property": ["Our DFT code, r²SCAN single point with Bader charges (10 atoms, 1,232 k-points): 20 s on 4 vCPUs (AMD EPYC)."]}}